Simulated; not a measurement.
{"formula": "Li4TiSe4", "space_group": "I-42m", "property": "effective masses", "method": {"name": "r²SCAN without spin–orbit coupling or phonons, as the bare bands' conductivity masses, averaged over each edge's carriers at 300 K", "program": "The DFT code and BoltzTraP2 26.3.1", "known_error": "In our tests against HSE06 with spin–orbit coupling, r²SCAN's mean masses were 8% off for the electrons of 12 semiconductors and 13% off for the holes of nine, which were mostly too light."}, "notes": ["A carrier's mass is the harmonic mean over directions.", "The distance to the next band is the least at one k-point, among the states within 0.1 eV of the edge.", "Coordinates of k are in the reciprocal axes of the conventional cell.", "The remaining notes are on the crystal's structure and ground state.", "The gap in r²SCAN is typically 20 to 30% too narrow, by our tests."], "structure": {"cell": {"a": 6.129, "c": 11.284}, "sites": [["Li", "4c", 0, 0.5, 0], ["Li", "4e", 0, 0, 0.2793], ["Ti", "2a", 0, 0, 0], ["Se", "8i", 0.2232, 0.2232, 0.1222]], "relaxed_in": "r²SCAN", "starting_structure": "a calculated one, made by putting other elements into a structure from the Materials Project or the Crystallography Open Database and relaxing it with the learned potential PET-OMat"}, "values": {"electron_mass_mₑ": 1.5, "electron_masses_by_direction_mₑ": {"in the ab plane": 1.1, "along c": 4.0}, "electron_density_of_states_mass_mₑ": 1.6, "effective_density_of_conduction_states_at_300_K_per_cm3": 5e+19, "conduction_bottom_at": "zone-boundary point k = (0, 0, 1)", "distance_to_the_next_conduction_band_eV": 0.06, "hole_mass_mₑ": 2.3, "hole_masses_by_direction_mₑ": {"in the ab plane": 1.7, "along c": 6.5}, "hole_density_of_states_mass_mₑ": 4.6, "effective_density_of_valence_states_at_300_K_per_cm3": 2.5e+20, "valence_top_at": "zone-boundary point k = (0.5, 0.5, 0)", "distance_to_the_next_valence_band_eV": 0.0}, "ground_state": {"method": "r²SCAN", "program": "dft", "energy_above_hull_meV_per_atom": 20, "magnetic_order": "none"}, "run_times": {"this_property": ["r²SCAN single point with band energies, 3 runs (9 atoms, 75 k-points): from 4 s (bands at 1 k-point) to 17 s (bands at 63 k-points) on 4 vCPUs (AMD EPYC), summing to 30 s.", "r²SCAN single point with band energies, 4 runs (9 atoms, 75 k-points): from 14 s (bands at 185 k-points) to 43 s (bands at 320 k-points) on 16 vCPUs (Intel Xeon), summing to 1.8 min.", "BoltzTraP2, band interpolation and Boltzmann transport (9 atoms, 5 bands, 486 irreducible k-points): 11 s on 4 vCPUs (AMD EPYC).", "Together these used 32 vCPU-minutes."]}}